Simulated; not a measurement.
{"series": "GaN with 8 Sr on cation sites and 8 X on cation sites, in a cell of 48 formula units, stress-free", "what_changes": "the element X", "about": "These values are gathered from the members' own records, and the series may have further members that aren't given here. A pair of members is compared in the methods that have both. The methods disagree on it if two put it in opposite orders, each by more than any stated margin, and it's otherwise too close to tell if one is within that margin. Signs are counted likewise. A percentage is null where the mean size is within the margin. Agreement between methods doesn't show that they're right.", "quantities": [{"quantity": "the wurtzite phase's gap, in eV", "methods_and_checks": ["DFT, from structures that the learned potential PET-MAD proposed. Each semilocal functional has its own relaxations, and any other method is a single point on those of r²SCAN+rVV10. The gap counts a defect's level. The nearest checks against measurements follow. The HSE06 gap, against AlScN, AlBN, AlYN and ZnMgO films: 12% off on 13 values (mark 10%); the changes are 39% off; 7 of 8 go the right way. This missed our marks."], "members": [{"member": "Ti", "note": "No value, as the wurtzite phase had 1 of its 24 columns turn over."}, {"member": "Zr", "note": "No value, as the wurtzite phase had 1 of its 24 columns turn over."}, {"member": "Hf", "note": "No value, as the wurtzite phase had 1 of its 24 columns turn over."}, {"member": "Si", "note": "No value, as the wurtzite phase had 1 of its 24 columns turn over."}, {"member": "Ge", "note": "The wurtzite phase isn't kept in r²SCAN.", "r²SCAN+rVV10": 0.98, "PBEsol": 0.63, "LDA": 0.79, "HSE06": 1.81}, {"member": "Sn", "note": "The wurtzite phase isn't kept in r²SCAN.", "r²SCAN+rVV10": 0.51, "PBEsol": 0.21, "LDA": 0.31, "HSE06": 1.26}], "agreement": {"margin": 0.03, "all methods": {"on_each_member's_sign": {"agree": 2, "disagree": 0}, "on_each_pair's_order": {"agree": 1, "disagree": 0}}, "PBEsol against r²SCAN+rVV10": {"on_each_member's_sign": {"agree": 2, "disagree": 0}, "on_each_pair's_order": {"agree": 1, "disagree": 0}, "mean_difference": -0.325, "mean_absolute_difference_as_percent_of_the_mean_size": 43.6, "mean_absolute_difference_in_changes_between_members_as_percent_of_their_mean_size": 10.6}, "LDA against r²SCAN+rVV10": {"on_each_member's_sign": {"agree": 2, "disagree": 0}, "on_each_pair's_order": {"agree": 1, "disagree": 0}, "mean_difference": -0.195, "mean_absolute_difference_as_percent_of_the_mean_size": 26.2, "mean_absolute_difference_in_changes_between_members_as_percent_of_their_mean_size": 2.1}, "HSE06 against r²SCAN+rVV10": {"on_each_member's_sign": {"agree": 2, "disagree": 0}, "on_each_pair's_order": {"agree": 1, "disagree": 0}, "mean_difference": 0.79, "mean_absolute_difference_as_percent_of_the_mean_size": 106.0, "mean_absolute_difference_in_changes_between_members_as_percent_of_their_mean_size": 17.0}}}, {"quantity": "the barrier to uniform reversal by the layered hexagonal structure, in meV per formula unit", "methods_and_checks": ["DFT, from structures that the learned potential PET-MAD proposed. Each semilocal functional has its own relaxations, and any other method is a single point on those of r²SCAN+rVV10. A barrier is its top over the starting state, so it leaves out the larger climb from any lower structure on the way. Barriers have no measured values. The nearest checks against measurements follow, for r²SCAN+rVV10. The steepest slope of a uniform reversal's energy against its polarisation, in stress-free cells, against alloy films' coercive fields: 4.0 times as large on 9 values (mark 50%). This missed our marks. In clamped AlScN it's 6 times. Films switch by nuclei and moving walls. That slope's relative changes, against those of coercive fields: the changes are 39% off; 12 of 14 go the right way. This met our marks."], "members": [{"member": "Ti", "note": "No value, as the wurtzite phase had 1 of its 24 columns turn over."}, {"member": "Zr", "note": "No value, as the wurtzite phase had 1 of its 24 columns turn over."}, {"member": "Hf", "note": "No value, as the wurtzite phase had 1 of its 24 columns turn over."}, {"member": "Si", "note": "No value, as the wurtzite phase had 1 of its 24 columns turn over."}, {"member": "Ge", "note": "The wurtzite phase isn't kept in r²SCAN.", "r²SCAN+rVV10": 443.4, "PBEsol": 406.1, "LDA": 421.0, "HSE06": 448.4}, {"member": "Sn", "note": "The wurtzite phase isn't kept in r²SCAN.", "r²SCAN+rVV10": 362.9, "PBEsol": 336.7, "LDA": 347.9, "HSE06": 373.0}], "agreement": {"margin": 2.0, "all methods": {"on_each_member's_sign": {"agree": 2, "disagree": 0}, "on_each_pair's_order": {"agree": 1, "disagree": 0}}, "PBEsol against r²SCAN+rVV10": {"on_each_member's_sign": {"agree": 2, "disagree": 0}, "on_each_pair's_order": {"agree": 1, "disagree": 0}, "mean_difference": -31.7, "mean_absolute_difference_as_percent_of_the_mean_size": 7.9, "mean_absolute_difference_in_changes_between_members_as_percent_of_their_mean_size": 13.8}, "LDA against r²SCAN+rVV10": {"on_each_member's_sign": {"agree": 2, "disagree": 0}, "on_each_pair's_order": {"agree": 1, "disagree": 0}, "mean_difference": -18.7, "mean_absolute_difference_as_percent_of_the_mean_size": 4.6, "mean_absolute_difference_in_changes_between_members_as_percent_of_their_mean_size": 9.2}, "HSE06 against r²SCAN+rVV10": {"on_each_member's_sign": {"agree": 2, "disagree": 0}, "on_each_pair's_order": {"agree": 1, "disagree": 0}, "mean_difference": 7.55, "mean_absolute_difference_as_percent_of_the_mean_size": 1.9, "mean_absolute_difference_in_changes_between_members_as_percent_of_their_mean_size": 6.3}}}, {"quantity": "the barrier on the lowest free path found, in meV per formula unit", "methods_and_checks": ["DFT, from structures that the learned potential PET-MAD proposed. Each semilocal functional has its own relaxations, and any other method is a single point on those of r²SCAN+rVV10. A barrier is its top over the starting state, so it leaves out the larger climb from any lower structure on the way. On a free path the rows of atoms needn't reverse in step, so its barrier depends on the cell's size. The main method is r²SCAN+rVV10. The other methods have only the saddle that is highest in the main one. Barriers have no measured values. The nearest checks against measurements follow, for r²SCAN+rVV10. The steepest slope of a uniform reversal's energy against its polarisation, in stress-free cells, against alloy films' coercive fields: 4.0 times as large on 9 values (mark 50%). This missed our marks. In clamped AlScN it's 6 times. Films switch by nuclei and moving walls. That slope's relative changes, against those of coercive fields: the changes are 39% off; 12 of 14 go the right way. This met our marks."], "members": [{"member": "Ti", "note": "No value, as the wurtzite phase had 1 of its 24 columns turn over."}, {"member": "Zr", "note": "No value, as the wurtzite phase had 1 of its 24 columns turn over."}, {"member": "Hf", "note": "No value, as the wurtzite phase had 1 of its 24 columns turn over."}, {"member": "Si", "note": "No value, as the wurtzite phase had 1 of its 24 columns turn over."}, {"member": "Ge", "note": "The wurtzite phase isn't kept in r²SCAN.", "r²SCAN+rVV10": 73.8, "PBEsol": 68.8, "LDA": 73.3, "HSE06": 67.6}, {"member": "Sn", "note": "The wurtzite phase isn't kept in r²SCAN.", "r²SCAN+rVV10": 67.4, "PBEsol": 64.1, "LDA": 68.4, "HSE06": 62.9}], "agreement": {"margin": 2.0, "all methods": {"on_each_member's_sign": {"agree": 2, "disagree": 0}, "on_each_pair's_order": {"agree": 1, "disagree": 0}}, "PBEsol against r²SCAN+rVV10": {"on_each_member's_sign": {"agree": 2, "disagree": 0}, "on_each_pair's_order": {"agree": 1, "disagree": 0}, "mean_difference": -4.15, "mean_absolute_difference_as_percent_of_the_mean_size": 5.9, "mean_absolute_difference_in_changes_between_members_as_percent_of_their_mean_size": 26.6}, "LDA against r²SCAN+rVV10": {"on_each_member's_sign": {"agree": 2, "disagree": 0}, "on_each_pair's_order": {"agree": 1, "disagree": 0}, "mean_difference": 0.25, "mean_absolute_difference_as_percent_of_the_mean_size": 1.1, "mean_absolute_difference_in_changes_between_members_as_percent_of_their_mean_size": 23.4}, "HSE06 against r²SCAN+rVV10": {"on_each_member's_sign": {"agree": 2, "disagree": 0}, "on_each_pair's_order": {"agree": 1, "disagree": 0}, "mean_difference": -5.35, "mean_absolute_difference_as_percent_of_the_mean_size": 7.6, "mean_absolute_difference_in_changes_between_members_as_percent_of_their_mean_size": 26.6}}}, {"quantity": "the polarisation that reverses by the layered hexagonal structure, in μC/cm²", "methods_and_checks": ["DFT, from structures that the learned potential PET-MAD proposed. Each semilocal functional has its own relaxations, and any other method is a single point on those of r²SCAN+rVV10. The nearest checks against measurements follow, for r²SCAN+rVV10. The polarisation, against the remanent one of AlScN, AlBN, AlYN, AlGdN, GaScN and ZnMgO films: 7% off on 15 values (mark 10%); the changes are 37% off; 6 of 6 go the right way. This met our marks."], "members": [{"member": "Ti", "note": "No value, as the wurtzite phase had 1 of its 24 columns turn over."}, {"member": "Zr", "note": "No value, as the wurtzite phase had 1 of its 24 columns turn over."}, {"member": "Hf", "note": "No value, as the wurtzite phase had 1 of its 24 columns turn over."}, {"member": "Si", "note": "No value, as the wurtzite phase had 1 of its 24 columns turn over."}, {"member": "Ge", "note": "The wurtzite phase isn't kept in r²SCAN.", "r²SCAN+rVV10": 122.9, "PBEsol": 122.4, "LDA": 125.1}, {"member": "Sn", "note": "The wurtzite phase isn't kept in r²SCAN.", "r²SCAN+rVV10": 117.3, "PBEsol": 117.0, "LDA": 119.5}], "agreement": {"margin": 0.3, "all methods": {"on_each_member's_sign": {"agree": 2, "disagree": 0}, "on_each_pair's_order": {"agree": 1, "disagree": 0}}, "PBEsol against r²SCAN+rVV10": {"on_each_member's_sign": {"agree": 2, "disagree": 0}, "on_each_pair's_order": {"agree": 1, "disagree": 0}, "mean_difference": -0.4, "mean_absolute_difference_as_percent_of_the_mean_size": 0.3, "mean_absolute_difference_in_changes_between_members_as_percent_of_their_mean_size": 3.6}, "LDA against r²SCAN+rVV10": {"on_each_member's_sign": {"agree": 2, "disagree": 0}, "on_each_pair's_order": {"agree": 1, "disagree": 0}, "mean_difference": 2.2, "mean_absolute_difference_as_percent_of_the_mean_size": 1.8, "mean_absolute_difference_in_changes_between_members_as_percent_of_their_mean_size": 0.0}}}]}